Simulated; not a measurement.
{"series": "A molecule breaks one of a surface atom's bonds (the etchant: F₂; the proton's relay: none; the surface: Si(100)-(2×1), with one H on each dimer atom; the site: 1; the atom's end groups: H; the atom's bonds to the solid: 3; the atom's replaced neighbours: 2 Ge; the kind of bond: one to the solid)", "what_changes": "the bond", "about": "These values are gathered from the members' own records, and the series may have further members that aren't given here. A pair of members is compared in the methods that have both. The methods disagree on it if two put it in opposite orders, each by more than any stated margin, and it's otherwise too close to tell if one is within that margin. Signs are counted likewise. A percentage is null where the mean size is within the margin. Agreement between methods doesn't show that they're right.", "quantities": [{"quantity": "the reaction energy, in eV", "methods_and_checks": ["Plane-wave PAW DFT on slabs in the DFT code, with no zero-point terms. A learned potential proposed the structures, r²SCAN+rVV10 converged them, and any other method is a single point on those. Where 17 saddles from the same search were set against experiments, mostly for small molecules on silicon and metals, r²SCAN+rVV10's energy from the gas was off by 0.38 eV on average (70% of their mean size), and too low in 16. Against seven measured activation energies of eliminations from silanes, halodisilanes and germanes in the gas, r²SCAN+rVV10 with zero-point terms was off by 0.18 eV on average (8%), and missed our mark on the changes between like reactions (0.28 eV off, or about 100% of their mean size). On those molecules ωB97M-V (7%) and CCSD(T) (5%) met our marks. The highest step of one atom's removal didn't predict the measured activation energies of eight whole etches of Si and SiO₂, and missed our mark. Three of those, all by halogens or their atoms, had a stage for which no path to a stable product was found, and the other five were off by 0.8 eV on average (about 80%). RPBE has no dispersion term, so can put a state that dispersion binds, as it does a large adsorbed molecule, far too high. The methods' agreement is therefore also counted without it."], "members": [{"member": "to *Ge (a back bond)", "note": "Its own record lists a doubt. A search for the etchant's first reaction there has a record of its own.", "r²SCAN+rVV10": -6.27, "HSE06-D3(BJ)": -6.03, "rev-vdW-DF2": -5.98, "RPBE": -5.43, "ωB97M-V": -6.33}, {"member": "to *SiH (a dimer bond)", "note": "Its own record lists a doubt. A search for the etchant's first reaction there has a record of its own. It's to the lowest product found. The first search's product gives -7.90 eV in r²SCAN+rVV10.", "r²SCAN+rVV10": -7.97, "HSE06-D3(BJ)": -7.79, "rev-vdW-DF2": -7.59, "RPBE": -7.0, "ωB97M-V": -8.09}], "agreement": {"margin": 0.03, "all methods but RPBE": {"on_each_member's_sign": {"agree": 2, "disagree": 0}, "on_each_pair's_order": {"agree": 1, "disagree": 0}}, "all methods": {"on_each_member's_sign": {"agree": 2, "disagree": 0}, "on_each_pair's_order": {"agree": 1, "disagree": 0}}, "HSE06-D3(BJ) against r²SCAN+rVV10": {"on_each_member's_sign": {"agree": 2, "disagree": 0}, "on_each_pair's_order": {"agree": 1, "disagree": 0}, "mean_difference": 0.21, "mean_absolute_difference_as_percent_of_the_mean_size": 2.9, "mean_absolute_difference_in_changes_between_members_as_percent_of_their_mean_size": 3.5}, "rev-vdW-DF2 against r²SCAN+rVV10": {"on_each_member's_sign": {"agree": 2, "disagree": 0}, "on_each_pair's_order": {"agree": 1, "disagree": 0}, "mean_difference": 0.335, "mean_absolute_difference_as_percent_of_the_mean_size": 4.7, "mean_absolute_difference_in_changes_between_members_as_percent_of_their_mean_size": 5.3}, "ωB97M-V against r²SCAN+rVV10": {"on_each_member's_sign": {"agree": 2, "disagree": 0}, "on_each_pair's_order": {"agree": 1, "disagree": 0}, "mean_difference": -0.09, "mean_absolute_difference_as_percent_of_the_mean_size": 1.3, "mean_absolute_difference_in_changes_between_members_as_percent_of_their_mean_size": 3.5}, "RPBE against r²SCAN+rVV10": {"on_each_member's_sign": {"agree": 2, "disagree": 0}, "on_each_pair's_order": {"agree": 1, "disagree": 0}, "mean_difference": 0.905, "mean_absolute_difference_as_percent_of_the_mean_size": 12.7, "mean_absolute_difference_in_changes_between_members_as_percent_of_their_mean_size": 7.6}}}]}